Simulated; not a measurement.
{"formula": "SrCaPd", "space_group": "Pnma", "property": "electric field gradients and quadrupole couplings", "method": {"name": "r²SCAN", "program": "our DFT code", "known_error": "In our tests on 74 crystals, 83 quadrupole couplings of various elements lay typically 10% from the measured ones, and within 25% four times in five, though small ones can be far off."}, "notes": ["The gradients are for atoms at rest. Vzz is the tensor's principal value of largest size. A coupling is the size of eQVzz/h, for the isotope's tabulated quadrupole moment Q (Stone, IAEA, INDC(NDS)-0833, 2021).", "The gradient at Pd is what is left of large parts that cancel. In our repeats of gradients over 0.3 × 10²¹ V/m² that passed our other checks, our DFT code's and VASP's sizes differed by over a quarter at 3 of 36 sites of Pd and 12 of 55 of Pt."], "caution": "Some of these results are doubtful; see the notes after them.", "structure": {"cell": {"a": 7.782, "b": 4.855, "c": 9.678}, "sites": [["Sr", "4c", 0.1464, 0.25, 0.0835], ["Ca", "4c", 0.0071, 0.25, 0.6541], ["Pd", "4c", 0.2321, 0.25, 0.3997]], "relaxed_in": "r²SCAN", "starting_structure": "a guess, made by putting other elements into another crystal's structure, and relaxing or resizing it with learned potentials"}, "values": {"sites": {"Sr": {"Vzz_1e21_V_per_m2": -2.22, "asymmetry": 0.26, "isotope": "87Sr", "quadrupole_coupling_size_MHz": 16.3, "highest_NQR_line_MHz": 2.71}, "Ca": {"Vzz_1e21_V_per_m2": 0.35, "asymmetry": 0.47, "Vzz_axis": "at 65° to its shortest bond (to Pd)", "isotope": "43Ca", "quadrupole_coupling_size_MHz": 0.345, "highest_NQR_line_MHz": 0.072}, "Pd": {"Vzz_1e21_V_per_m2": -3.31, "asymmetry": 0.59, "isotope": "105Pd", "quadrupole_coupling_size_MHz": 52.9, "highest_NQR_line_MHz": 15.0}}}, "ground_state": {"method": "r²SCAN", "program": "our DFT code", "energy_above_hull_meV_per_atom": 83, "magnetic_order": "none"}, "notes_on_the_results": {"notes": ["At Sr and Pd, a coarser mesh of k-points may change the gradient by up to a quarter, or by 0.04 × 10²¹ V/m² where it is small.", "The remaining notes are on the crystal's structure and ground state.", "Another structure of this formula, one from Alexandria in space group P2_1/c, lies 58 meV per atom below the crystal."]}, "run_times": {"this_property": ["Our DFT code, r²SCAN single point with electric field gradients, 2 runs (12 atoms): 11 s (240 k-points) and 20 s (500 k-points) on 16 vCPUs (AMD EPYC)."]}}